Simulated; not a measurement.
{"subject": "a clean grain boundary", "material": "TiO2 (rutile)", "boundary": "(321) twin boundary", "method": "Plane-wave PAW DFT in our DFT code, at 0 K, without vibrations or spin–orbit coupling. The cell is a periodic bicrystal of 168 atoms, with two equivalent boundaries about 17 Å apart. r²SCAN relaxed its atoms (to 0.01 eV/Å, from a shaken start in place of the program's test for saddles) and its third vector, with the other two held at r²SCAN's bulk lattice. The boundary's energy is the bicrystal's excess over the perfect crystal, on the same k-points in the plane. The work of separation is the energy to part one boundary into two faces in the same repeat, so it has no plastic work and no larger reconstruction. The faces are as the cut leaves them, and may keep part of the boundary. r²SCAN relaxed the faces on a coarser mesh, and their energy is on the bicrystal's. The values in HSE06 and PBEsol are single points on r²SCAN's structures, scaled evenly to each method's own bulk volume. The bicrystal's mesh has 8 k-points (5 in HSE06), a Gaussian smearing of 0.01 eV is extrapolated to none, and the smooth cutoff's middle is 540 eV in r²SCAN, 510 eV in HSE06 and 510 eV in PBEsol. The search for lower electronic states was on for these energies.", "search": "Potentials only proposed the structures. 3,885 trials, many with annealing, varied the grains' slide and the boundary's number of atoms, in one coincidence cell alone, at the crystal's own composition. Most ran on the learned potential NEP89, and the learned potential PET-MAD ranked the best. The first two searches, which were independent, did not end on the same energy. r²SCAN relaxed 3 candidates, and this is the lowest that ended soundly, or the simplest within 0.003 J/m² plus 0.7% of it. The cut is the weakest that the potential found among 77 flat and wavy ones, with the two weakest compared in r²SCAN.", "lab_check": "Too few measurements could be compared to pass or fail our energies of oxides' boundaries. The mean error of r²SCAN was 0.83 J/m² for 2 loosely measured polycrystals, MgO and Al₂O₃ (45% of their size). Two or three ordered boundaries stood for each.", "our_tests": "These are of samples from all our crystals. Of 62 boundaries searched again, about three times as long and from other seeds, 4 fell by 3 to 5% in energy and no other by over 1%. In 30, grains 1.7 times as thick changed the energy by 1.3% on average (at most 6.5%), and the excess volume by 0.03 Å (10% of its mean). Relaxing 13 again, with no symmetry and the program's own tolerances and test for saddles, left 12 within 0.5%, while one grain of the other transformed. On six, VASP's r²SCAN was within 3% of our DFT code's in the work of separation, and in the energy within 4%, or 0.003 J/m² for a twin of 0.02.", "doubts": ["Its work of separation is an upper bound, as a larger repeat or a further search may find a weaker cut.", "Some of these results are doubtful; see the notes after them."], "geometry": {"relation": "The upper grain is the lower one turned by 180° about the boundary's normal.", "disorientation_deg": 52, "lower_grain's_directions": {"x": "[1-1-1]"}, "r²SCAN_lattice_constants_A": [4.596, 4.596, 2.953], "in_series": ["twins by 180° about the boundary's normal"]}, "boundary_energy_J_m2": {"r²SCAN": 0.786, "HSE06": 0.767, "PBEsol": 0.667}, "r²SCAN_plain_faces": {"about": "r²SCAN relaxed the perfect crystal's slab, 14 Å thick or more and in its smallest repeat, at the flat cut on this plane that the potential found weakest. Where the grains' planes differ, it's the mean of their two slabs. Those faces may be polar, and then lie far above the reconstructed ones that a real crystal would have. The work to those faces is the work of that cleaving less the boundary's energy.", "work_of_cleaving_the_perfect_crystal_J_m2": 2.04, "work_of_separation_to_those_faces_J_m2": 1.25}, "r²SCAN_form": {"about": "A bond joins unlike atoms within 2.48 Å, so any between like atoms go uncounted. An atom is disturbed if its nearest shells, of twelve or more atoms, lie, as a root mean square, over a tenth of the shortest bond from their places in either grain. A hole's radius is the distance from its middle to the nearest nucleus. Counts are for one boundary.", "excess_volume_A3_per_A2": 0.41, "repeat_in_coincidence_cells": 1, "repeat's_area_A2": 53.3, "the_boundary's_plane_is": "a mirror", "disturbed_atoms_per_nm2": 82.5, "net_bonds_missing_per_nm2": 1.9, "bonds_cut_in_separation_per_nm2": 16.9, "shortest_distances_A": {"bicrystal": {"O–O": 2.46, "O–Ti": 1.74, "Ti–Ti": 2.87}, "bulk": {"O–O": 2.54, "O–Ti": 1.95, "Ti–Ti": 2.95}}, "roomiest_hole's_radius_A": {"bicrystal": 2.18, "bulk": 1.82}}, "r²SCAN_sites": {"about": "The 12 most disturbed of the boundary's unlike sites, and then the bulk's.", "columns": ["element", "height_over_the_boundary_A", "in_each_repeat", "bonds", "shortest_bond_A", "mean_bond_A", "voronoi_volume_A3", "bader_charge_e"], "rows": [["Ti", 0.0, 1, 5, 1.74, 1.92, 9.0, 2.33], ["Ti", 0.0, 1, 6, 1.9, 1.99, 8.1, 2.32], ["O", 0.0, 1, 2, 1.74, 1.82, 13.3, -1.04], ["O", 1.25, 2, 2, 1.74, 1.83, 13.9, -1.06], ["O", 0.0, 1, 3, 1.97, 1.97, 12.6, -1.15], ["O", 0.0, 1, 2, 1.84, 1.84, 14.0, -1.1], ["O", 0.0, 1, 2, 1.79, 1.79, 14.7, -1.08], ["O", 1.37, 2, 3, 1.91, 1.96, 12.1, -1.17], ["O", 1.36, 2, 3, 1.93, 1.97, 12.7, -1.18], ["Ti", 1.8, 2, 6, 1.84, 2.0, 8.0, 2.35], ["Ti", 1.65, 2, 6, 1.79, 1.97, 7.7, 2.33], ["O", 1.42, 2, 4, 2.01, 2.11, 11.3, -1.24], ["Ti", "bulk", null, 6, 1.95, 1.96, 7.6, 2.38], ["O", "bulk", null, 3, 1.95, 1.96, 11.8, -1.19]]}, "band_edges_eV": {"about": "The bicrystal's levels are of its sampled k-points alone, which can miss their extremes by tenths of an eV, and a level within about 0.05 eV of an edge can't be told from it. The grains' edges are the perfect crystal's, aligned by the potentials at the atoms in their middles, and where the grains differ, the edge nearer to midgap is taken, and their offset alone narrows the cell's gap. A level beyond its edge, or a gap wider than the crystal's, comes from that sampling or the thin grains, and means only that no level was found in the gap there.", "r²SCAN": {"gap": 2.49, "the_perfect_crystal's_gap": 2.22, "highest_filled_level_over_the_valence_edge": -0.19, "lowest_empty_level_over_the_conduction_edge": 0.09}, "HSE06": {"gap": 3.68, "the_perfect_crystal's_gap": 3.41, "highest_filled_level_over_the_valence_edge": -0.2, "lowest_empty_level_over_the_conduction_edge": 0.07}, "PBEsol": {"gap": 2.12, "the_perfect_crystal's_gap": 1.86, "highest_filled_level_over_the_valence_edge": -0.18, "lowest_empty_level_over_the_conduction_edge": 0.09}}, "r²SCAN_other_forms": [{"repeat_in_coincidence_cells": 1, "boundary_energy_J_m2": 0.877, "excess_volume_A3_per_A2": 0.4}, {"repeat_in_coincidence_cells": 1, "boundary_energy_J_m2": 0.884, "excess_volume_A3_per_A2": 0.48}], "r²SCAN_structure": {"about": "The relaxed bicrystal, in Cartesian Å. One boundary lies at z = 16.79, and the other at about 0.", "cell": [[7.139, 0.0, 0.0], [-0.516, 7.466, 0.0], [0.0, 0.0, 33.586]], "atoms": ["O 4.31 2.26 0.00", "O 0.19 1.45 0.00", "O 3.18 4.95 0.00", "Ti 6.49 5.36 0.00", "O 0.69 6.47 0.00", "Ti 2.02 0.72 0.00", "O 6.81 3.93 1.25", "O 5.31 6.21 1.36", "O 2.08 2.23 1.37", "O 3.27 0.03 1.42", "Ti 3.51 5.57 1.65", "Ti 0.19 2.35 1.76", "Ti 3.93 2.21 1.80", "O 5.65 1.43 2.29", "O 4.13 3.95 2.45", "O 1.77 5.40 2.62", "O 0.79 0.32 2.67", "Ti 5.68 7.21 3.03", "Ti 1.97 7.35 3.29", "O 3.93 6.41 3.50", "O 3.27 1.50 3.67", "O 0.40 2.95 3.69", "O 6.28 5.44 3.85", "Ti 0.99 4.72 4.14", "Ti 4.61 4.77 4.43", "O 2.74 4.01 4.74", "O 1.47 6.51 4.88", "O 6.26 0.53 4.88", "O 5.07 3.04 5.04", "Ti 6.92 2.30 5.43", "Ti 3.28 2.36 5.43", "O 1.54 1.58 5.81", "O 0.31 4.07 6.00", "O 4.56 5.59 6.08", "O 3.85 0.61 6.27", "Ti 5.14 7.46 6.64", "Ti 1.60 7.34 6.69", "O -0.20 6.63 7.03", "O 6.26 1.67 7.16", "O 3.34 3.17 7.26", "O 2.11 5.67 7.44", "Ti 0.31 4.91 7.69", "Ti 3.94 4.94 7.86", "O 5.72 4.21 8.19", "O 4.52 6.71 8.37", "O 2.10 0.76 8.43", "O 0.90 3.25 8.61", "Ti 2.69 2.52 8.93", "Ti 6.32 2.55 9.10", "O 4.51 1.80 9.35", "O 3.29 4.30 9.53", "O 0.36 5.79 9.64", "O 6.83 0.84 9.77", "Ti 5.02 0.12 10.10", "Ti 1.48 0.01 10.16", "O 2.78 6.85 10.52", "O 2.07 1.88 10.71", "O 6.31 3.39 10.79", "O 5.09 5.89 10.98", "Ti 3.35 5.11 11.36", "Ti -0.30 5.17 11.37", "O 1.55 4.43 11.75", "O 0.37 6.93 11.91", "O 5.15 0.96 11.91", "O 3.88 3.45 12.05", "Ti 2.02 2.70 12.37", "Ti 5.64 2.75 12.65", "O 0.35 2.03 12.94", "O 6.22 4.52 13.10", "O 3.35 5.96 13.12", "O 2.70 1.05 13.29", "Ti 4.66 0.12 13.51", "Ti 0.94 0.26 13.76", "O 5.83 7.15 14.13", "O 4.86 2.07 14.17", "O 2.49 3.52 14.34", "O 0.97 6.04 14.50", "Ti 2.69 5.26 14.99", "Ti 6.43 5.11 15.03", "Ti 3.11 1.89 15.14", "O 3.36 7.43 15.37", "O 4.55 5.23 15.43", "O 1.32 1.26 15.43", "O -0.18 3.53 15.54", "O 2.32 5.21 16.79", "O 6.43 6.02 16.79", "O 3.45 2.52 16.79", "Ti 0.13 2.10 16.79", "O 5.94 0.99 16.79", "Ti 4.61 6.74 16.79", "O -0.18 3.53 18.05", "O 1.32 1.26 18.16", "O 4.55 5.23 18.16", "O 3.36 7.43 18.22", "Ti 3.11 1.89 18.44", "Ti 6.43 5.11 18.55", "Ti 2.69 5.26 18.60", "O 0.97 6.04 19.08", "O 2.49 3.52 19.24", "O 4.86 2.07 19.41", "O 5.83 7.15 19.46", "Ti 0.94 0.26 19.82", "Ti 4.66 0.12 20.08", "O 2.70 1.05 20.30", "O 3.35 5.96 20.46", "O 6.22 4.52 20.49", "O 0.35 2.03 20.65", "Ti 5.64 2.75 20.94", "Ti 2.02 2.70 21.22", "O 3.88 3.45 21.53", "O 5.15 0.96 21.67", "O 0.37 6.93 21.68", "O 1.55 4.43 21.83", "Ti -0.30 5.17 22.22", "Ti 3.35 5.11 22.22", "O 5.09 5.89 22.61", "O 6.31 3.39 22.80", "O 2.07 1.88 22.88", "O 2.78 6.85 23.07", "Ti 1.48 0.01 23.43", "Ti 5.02 0.12 23.48", "O 6.83 0.84 23.82", "O 0.36 5.79 23.95", "O 3.29 4.30 24.06", "O 4.51 1.80 24.23", "Ti 6.32 2.55 24.49", "Ti 2.69 2.52 24.65", "O 0.90 3.25 24.98", "O 2.10 0.76 25.16", "O 4.52 6.71 25.22", "O 5.72 4.21 25.40", "Ti 3.94 4.94 25.73", "Ti 0.31 4.91 25.89", "O 2.11 5.67 26.15", "O 3.34 3.17 26.32", "O 6.26 1.67 26.43", "O -0.20 6.63 26.56", "Ti 1.60 7.34 26.90", "Ti 5.14 7.46 26.95", "O 3.85 0.61 27.31", "O 4.56 5.59 27.50", "O 0.31 4.07 27.58", "O 1.54 1.58 27.77", "Ti 3.28 2.36 28.16", "Ti 6.92 2.30 28.16", "O 5.07 3.04 28.55", "O 6.26 0.53 28.70", "O 1.47 6.51 28.71", "O 2.74 4.01 28.85", "Ti 4.61 4.77 29.16", "Ti 0.99 4.72 29.44", "O 6.28 5.44 29.73", "O 0.40 2.95 29.89", "O 3.27 1.50 29.92", "O 3.93 6.41 30.08", "Ti 1.97 7.35 30.30", "Ti 5.68 7.21 30.55", "O 0.79 0.32 30.92", "O 1.77 5.40 30.97", "O 4.13 3.95 31.14", "O 5.65 1.43 31.30", "Ti 3.93 2.21 31.78", "Ti 0.19 2.35 31.83", "Ti 3.51 5.57 31.94", "O 3.27 0.03 32.16", "O 2.08 2.23 32.22", "O 5.31 6.21 32.22", "O 6.81 3.93 32.33"]}, "notes_on_the_results": {"doubts": ["In our r²SCAN runs a stack of (101) twins, which is the α-PbO₂ structure, lies below rutile, so a boundary can gain by growing it.", "Few or none of the search's random starts led straight to this form, so a lower one may well exist.", "On average its cut runs about 2 Å to one side of the boundary's plane, so one face may keep most or all of the boundary.", "The grains are distorted even in their middles (an atom's neighbours lie up to 0.15 Å from their places), so the two boundaries interact. ", "Its other forms may differ from it only in their grains' thickness.", "52% of the cell's atoms fit neither grain, so this is a wide layer, perhaps of another phase, whose energy needn't be a sharp boundary's and may depend on the cell."]}, "run_times": ["search for the boundary's low forms, on the learned potential NEP89 (in LAMMPS) and the learned potential PET-MAD, 4 runs: 1,583 to 2,237 s each on 16 vCPUs (AMD EPYC).", "r²SCAN relaxation of the bulk, in our DFT code (6 atoms): 9 s on 16 vCPUs (AMD EPYC).", "r²SCAN relaxation of one form of the boundary, with single points of it and of the perfect crystal, in our DFT code, 3 runs (150 to 168 atoms): 146 to 321 s each on 16 vCPUs (AMD EPYC, Intel Xeon).", "r²SCAN single points of the bicrystal and the perfect crystal, in our DFT code, 3 runs (150 to 168 atoms): 20 to 27 s each on one H100.", "search for the weakest cut, on the learned potential PET-MAD (168 atoms): 458 s on 16 vCPUs (AMD EPYC).", "r²SCAN relaxation and single point of the cleaved cell, in our DFT code, 3 runs (72 to 168 atoms): 17 to 34 s each on one H100.", "HSE06 relaxation of the bulk, in our DFT code (6 atoms): 50 s on 16 vCPUs (AMD EPYC).", "HSE06 single points of the bicrystal and the perfect crystal, in our DFT code (168 atoms): 98 s on one H100.", "HSE06 single point of the cleaved cell, in our DFT code (168 atoms): 96 s on one H100.", "PBEsol relaxation of the bulk, in our DFT code (6 atoms): 7 s on 16 vCPUs (AMD EPYC).", "PBEsol single points of the bicrystal and the perfect crystal, in our DFT code (168 atoms): 18 s on one H100.", "PBEsol single point of the cleaved cell, in our DFT code (168 atoms): 17 s on one H100.", "search for the perfect crystal's weakest flat cut, on the learned potential PET-MAD (72 atoms): 132 s on 8 vCPUs (AMD EPYC)."]}